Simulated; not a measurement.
{"formula": "LaAg2ZnF8", "space_group": "P-1", "property": "relaxed structure and formation energy", "method": {"name": "r²SCAN", "program": "dft", "known_error": "On oxides and halides in our tests, it missed measured formation enthalpies by 0.07 eV per atom and volumes by 1% on average. Its competing phases and elements may have used any of our builds. Put on one zero, their energies agreed within 0.13 meV per atom in nine of ten, but about one magnetic run in fifty ended in another state."}, "notes": ["The hull is built from a list of measured and predicted phases of these elements, in the same method. Most of those were relaxed by a learned potential and then loosely by DFT, which in a few left the potential's cell as it was.", "In our tests the cohesive energies of 22 transition metals missed by 0.4 eV per atom on average, and a compound carries its elements' errors in proportion.", "The states at the Fermi level are averaged over about 0.1 eV.", "A label such as F1 counts that element's sites, in the structure's order.", "Our list of phases has no other structure of this formula, so none was compared.", "Without a U, r²SCAN can turn an insulating oxide or halide with moments into a metal.", "r²SCAN can give a metal moments that are too large, or that the real one lacks, and can choose the wrong order."], "caution": "Some of these results are doubtful; see the notes after them.", "values": {"formation_energy_eV_per_atom": -2.569, "energy_above_hull_meV_per_atom": 111, "cohesive_energy_eV_per_atom": 4.08, "band_gap_eV": 0.0, "states_at_fermi_level_per_eV_per_atom": 0.56, "unenhanced_sommerfeld_coefficient_mJ_per_K2_per_mol_of_atoms": 1.32, "density_g_per_cm3": 5.58, "volume_Å3_per_atom": 14.19, "magnetic_order": "ferromagnetic", "kind_of_order_is_decided_in_this_method": false, "net_moment_μB_per_formula_unit": 1.0, "dimensions_of_bonding": 3, "is_polar": false, "nearest_neighbours_Å": {"Zn–F": 1.95, "Ag–F": 2.18, "La–F": 2.38}, "neighbours": {"Ag": "7 F at 2.18 to 2.85 Å [1 more F at 2.99 Å]", "La": "8 F at 2.38 to 2.61 Å", "Zn": "6 F (2 at 1.95, 2 at 2.11 and 2 at 2.19 Å) [ZnF₆ octahedron, uneven bonds, angles 75 to 105°]", "F1": "1 Zn at 2.11 Å, 1 Ag at 2.28 Å and 1 La at 2.41 Å", "F2": "1 Zn at 2.19 Å, 2 Ag at 2.26 and 2.85 Å and 1 La at 2.40 Å", "F3": "1 Zn at 1.95 Å and 2 Ag at 2.18 and 2.49 Å", "F4": "2 Ag at 2.28 and 2.67 Å and 2 La at 2.38 and 2.61 Å"}, "shortest_distances_of_other_pairs_Å": {"Ag–Ag": 3.37, "Ag–Zn": 3.68, "La–Zn": 3.73, "Ag–La": 3.91}, "lowest_mixture_of_other_formulas": [{"formula": "AgZnF3", "space_group": "R-3c", "share_of_atoms": 0.417, "formation_energy_eV_per_atom": -2.028, "structure_is_by_analogy": true}, {"formula": "LaF3", "space_group": "P-3c1", "share_of_atoms": 0.333, "formation_energy_eV_per_atom": -4.508, "structure_is_from": "the Materials Project"}, {"formula": "AgF2", "space_group": "Pbca", "share_of_atoms": 0.25, "formation_energy_eV_per_atom": -1.328, "structure_is_from": "the Materials Project"}], "energy_above_that_mixture_meV_per_atom": 111}, "structure": {"cell": {"a": 4.219, "b": 5.431, "c": 7.451, "alpha": 93.69, "beta": 90.57, "gamma": 89.37}, "sites": [["Ag", "2i", 0.4854, 0.5072, 0.2743], ["La", "1a", 0, 0, 0], ["Zn", "1b", 0, 0, 0.5], ["F", "2i", 0.0951, 0.2223, 0.2848], ["F", "2i", 0.1025, 0.2322, 0.744], ["F", "2i", 0.3698, 0.7811, 0.4908], ["F", "2i", 0.4712, 0.7552, 0.9761]], "relaxed_in": "r²SCAN", "before_relaxation": {"source": "a calculated one from the Alexandria database", "space_group": "P-1", "cell": {"a": 4.348, "b": 5.534, "c": 7.535, "alpha": 94.03, "beta": 90.05, "gamma": 90.04}, "sites": [["Ag", "2i", 0.4837, 0.5074, 0.2719], ["La", "1a", 0, 0, 0], ["Zn", "1b", 0, 0, 0.5], ["F", "2i", 0.11, 0.2143, 0.2813], ["F", "2i", 0.1142, 0.2282, 0.7489], ["F", "2i", 0.3547, 0.7768, 0.4902], ["F", "2i", 0.4506, 0.7575, 0.9754]]}}, "notes_on_the_results": {"notes": ["DFT reaches this structure both by itself and after a learned potential has taken the relaxation's first steps. No distortion of lower symmetry was looked for, except any that an order of spins or orbitals brings, so the crystal may be unstable against one.", "Through its 7 F, Ag shares edges with 2 Ag, 3 La and 1 Zn, and corners with 2 Ag, 1 La and 3 Zn. Through its 8 F, La shares edges with 6 Ag, 2 La and 2 Zn, and corners with 2 Ag. Through its 6 F, Zn shares edges with 2 Ag and 2 La, and corners with 6 Ag.", "The formation energy is relative to fcc Ag, double hcp La, hcp Zn and F₂ molecules.", "The magnetic order is undecided, since the lowest states are too close to rank with confidence.", "Its Fermi level lies about 0.2 eV above a gap of about 0.4 eV, with 1 electron between them for every 12 atoms, and about 0.2 eV below a gap of about 2.8 eV, with 1 hole between them for every 12 atoms."]}, "run_times": {"relaxation_and_ground_state": ["The learned potential PET-MAD, first guess at the structure, which DFT may not use (12 atoms): 14 s on 4 vCPUs (AMD EPYC).", "r²SCAN single point, 2 runs (12 atoms, spin-polarised): 18 s (48 k-points) and 20 s (60 k-points) on 4 vCPUs (AMD EPYC).", "r²SCAN single point, 26 runs: from 8 s (12 atoms, 168 k-points, light settings) to 47 s (24 atoms, 280 k-points, spin-polarised) on 16 vCPUs (AMD EPYC), summing to 7.1 min.", "r²SCAN relaxation, 2 runs (12 atoms, spin-polarised): 16 s (80 k-points, 6 steps) and 39 s (240 k-points, 9 steps) on 16 vCPUs (AMD EPYC).", "r²SCAN single point with band energies, 2 runs (12 atoms, 560 k-points, spin-polarised): 29 s (bands at 29 k-points) and 54 s (bands at 643 k-points) on 16 vCPUs (AMD EPYC).", "Together these used 2.6 vCPU-hours."]}}